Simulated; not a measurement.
{"material": "amorphous Hf₀.₅Ti₀.₅O₁.₄₅N₀.₃₆ on GaN", "family": "amorphous insulators on GaN and silicon carbide", "design": {"channel": "GaN", "host": "Hf", "guest": "Ti", "share": 0.5, "nitrogen": 0.2}, "what": "one cell of amorphous Hf₀.₅Ti₀.₅O₁.₄₅N₀.₃₆", "formula": "Hf19Ti19N14O55", "method": "Quenched from the melt with the learned potential PET-MAD, which also gave the vibrations, and relaxed with its cell in r²SCAN (our DFT code). The gap with vibrations is from one snapshot, so its difference from the gap at rest is noisy. A gap is at Γ. It passes over one filled level for every 20 anions, and up to as many empty ones that are spread over fewer than ten atoms. The optical permittivity is from r²SCAN in VASP.", "check_against_measurements": {"summary": "Barriers for holes were compared with 18 photoemission values from three groups, mostly of simple oxides on GaN. A change of insulator within one group's values was 0.63 eV off, against 1.03 eV for predicting no change, but among the metal oxides alone it was hardly better than predicting no change. Barriers for electrons failed the same check (1.6 eV off, no better than no change), and oxynitrides, the interface's own dipole and the other properties are unchecked.", "properties": {"barrier for holes": {"bar": "missed, with an error in a change of 0.63 eV, where 0.5 was allowed and predicting no change gives 1.03", "least_change_taken_as_resolved": "0.65 eV"}}, "failed": {"barrier for electrons": "an error in a change of 1.63 eV, against a bar of 0.50 and 1.60 for predicting no change"}}, "known_limit": "Against 12 measured cases on GaN and SiC, ten of this method's conduction edges were within about 0.8 eV, as often high as low. MgO's was about 3 eV too low, and that of an oxide of Al and Ti 1.5 eV too high. So a change in the barrier for electrons between insulators was no better than predicting none.", "caveats": ["By our own rule, a cell is partly crystallised if its cations' strongest Bragg peak is over half a perfect crystal's. Glassy ones have 0.15 to 0.4 of it, and some lie between.", "The hybrid's gaps of these glasses can miss those of real films by about 2 eV either way. Silica's is 9.9 eV against a measured 8.9 (Afanas'ev and Stesmans, 2000), and MgO's barriers on GaN are 2.3 eV for holes and 0.1 for electrons, against a measured 1.2 and 2.8 (Supardan and colleagues, 2019)."], "quench_ps": 13.8, "partly_crystallised": false, "density_g_cm3": 6.641, "optical_permittivity_zz": 5.353, "gap_ev": {"r2scan": 2.869, "hse06": 3.731, "dielectric_dependent_pbe0": 3.952, "dielectric_dependent_pbe0_with_vibrations": 3.902}, "cations": {"Hf": {"anions_around": 6.368, "median_bond_angstrom": 2.131}, "Ti": {"anions_around": 5.263, "median_bond_angstrom": 1.936}}, "largest_force_left_ev_angstrom": 0.061, "structure_from_learned_potential": {"lattice_angstrom": [[11.024, 0.0, 0.0], [0.0, 11.024, 0.0], [0.0, 0.0, 11.024]], "sites_fractional": [["O", 0.3934, 0.1498, 0.1364], ["Ti", 0.2441, 0.2289, 0.1878], ["O", 0.7497, 0.4184, 0.85], ["O", 0.3152, 0.3787, 0.2382], ["Hf", 0.5866, 0.0686, 0.7882], ["Hf", 0.8866, 0.2782, 0.812], ["Hf", 0.3643, 0.741, 0.3527], ["Hf", 0.9025, 0.1396, 0.4508], ["Hf", 0.4841, 0.7249, 0.7673], ["Ti", 0.5424, 0.1209, 0.2105], ["N", 0.5485, 0.2985, 0.2818], ["O", 0.8843, 0.2852, 0.6224], ["O", 0.6511, 0.938, 0.463], ["O", 0.3998, 0.11, 0.7928], ["O", 0.4698, 0.2933, 0.9397], ["O", 0.9559, 0.6947, 0.9325], ["O", 0.2398, 0.4391, 0.9411], ["Ti", 0.951, 0.2582, 0.1145], ["O", 0.8605, 0.437, 0.3665], ["O", 0.0194, 0.7977, 0.1848], ["O", 0.1891, 0.8533, 0.3328], ["O", 0.8515, 0.8169, 0.4897], ["O", 0.0663, 0.1678, 0.5237], ["Hf", 0.7438, 0.0294, 0.02], ["O", 0.7476, 0.6478, 0.0037], ["N", 0.7276, 0.1761, 0.8633], ["O", 0.5538, 0.9119, 0.6772], ["O", 0.4449, 0.5546, 0.3658], ["O", 0.2335, 0.4701, 0.615], ["N", 0.6821, 0.1784, 0.1319], ["O", 0.8432, 0.0332, 0.6073], ["O", 0.9045, 0.2216, 0.2806], ["Ti", 0.6628, 0.5547, 0.8916], ["Ti", 0.2279, 0.634, 0.6493], ["Ti", 0.3713, 0.1061, 0.9609], ["O", 0.6895, 0.6957, 0.7864], ["O", 0.0362, 0.3916, 0.7628], ["N", 0.9829, 0.9903, 0.3774], ["O", 0.3324, 0.9471, 0.9854], ["Ti", 0.9638, 0.8298, 0.3463], ["O", 0.5095, 0.6695, 0.5914], ["Hf", 0.5013, 0.4672, 0.2139], ["O", 0.9675, 0.4945, 0.5583], ["O", 0.0192, 0.6781, 0.4238], ["N", 0.0784, 0.9152, 0.87], ["O", 0.6675, 0.5048, 0.2642], ["O", 0.585, 0.4667, 0.0325], ["Ti", 0.0113, 0.5141, 0.3617], ["Hf", 0.7394, 0.3299, 0.2631], ["N", 0.7513, 0.6061, 0.5521], ["Ti", 0.1894, 0.8374, 0.1593], ["Ti", 0.4782, 0.8889, 0.0513], ["Hf", 0.1308, 0.7428, 0.8756], ["N", 0.1193, 0.4018, 0.4098], ["O", 0.3804, 0.5428, 0.0872], ["Ti", 0.599, 0.5988, 0.478], ["Ti", 0.076, 0.0525, 0.976], ["O", 0.3891, 0.888, 0.4555], ["Hf", 0.1703, 0.0088, 0.4396], ["O", 0.8179, 0.8607, 0.0306], ["O", 0.7332, 0.2457, 0.4411], ["Ti", 0.1516, 0.3125, 0.8745], ["Ti", 0.4913, 0.0016, 0.5164], ["O", 0.1161, 0.9224, 0.5923], ["N", 0.4994, 0.5467, 0.8282], ["O", 0.3848, 0.3166, 0.5036], ["Ti", 0.4206, 0.4578, 0.9431], ["Hf", 0.0022, 0.9774, 0.7115], ["O", 0.003, 0.5505, 0.1869], ["O", 0.8121, 0.7727, 0.262], ["Hf", 0.2879, 0.4695, 0.4309], ["O", 0.6044, 0.4253, 0.5126], ["N", 0.2062, 0.1782, 0.979], ["O", 0.145, 0.9839, 0.118], ["Hf", 0.654, 0.2944, 0.9858], ["Hf", 0.9264, 0.6734, 0.5839], ["Ti", 0.5462, 0.2642, 0.459], ["Hf", 0.8948, 0.6846, 0.1122], ["Hf", 0.0875, 0.3428, 0.5965], ["Hf", 0.7917, 0.4187, 0.5325], ["O", 0.9962, 0.322, 0.9557], ["O", 0.5078, 0.1011, 0.3813], ["N", 0.5384, 0.1575, 0.6121], ["O", 0.2741, 0.6598, 0.4949], ["Hf", 0.7404, 0.8861, 0.6219], ["O", 0.3669, 0.8126, 0.1814], ["N", 0.5464, 0.0379, 0.9717], ["Ti", 0.806, 0.7812, 0.8827], ["N", 0.6062, 0.9439, 0.1866], ["N", 0.299, 0.7147, 0.7772], ["O", 0.2311, 0.6007, 0.2827], ["O", 0.1094, 0.3312, 0.153], ["Hf", 0.196, 0.512, 0.1313], ["O", 0.5234, 0.7826, 0.9421], ["O", 0.1804, 0.6933, 0.0458], ["O", 0.5632, 0.7355, 0.3525], ["O", 0.814, 0.3596, 0.0936], ["Ti", 0.365, 0.1977, 0.6429], ["O", 0.2136, 0.1415, 0.3147], ["O", 0.8903, 0.8118, 0.7178], ["Ti", 0.67, 0.8526, 0.3128], ["O", 0.2231, 0.2645, 0.7189], ["O", 0.3155, 0.0761, 0.5526], ["O", 0.0092, 0.1378, 0.8009], ["O", 0.7359, 0.9391, 0.8253], ["O", 0.0745, 0.6654, 0.7068], ["N", 0.9254, 0.1039, 0.0439]]}, "structure_after_r2scan": {"lattice_angstrom": [[11.006, 0.082, -0.036], [0.082, 11.03, 0.2], [-0.036, 0.2, 11.079]], "sites_fractional": [["O", 0.3913, 0.1545, 0.1366], ["Ti", 0.2518, 0.2352, 0.2047], ["O", 0.7491, 0.4178, 0.8478], ["O", 0.3172, 0.3829, 0.2495], ["Hf", 0.5909, 0.0674, 0.7895], ["Hf", 0.8861, 0.2758, 0.8128], ["Hf", 0.3625, 0.7456, 0.3532], ["Hf", 0.9082, 0.1364, 0.4488], ["Hf", 0.4792, 0.7311, 0.7698], ["Ti", 0.5417, 0.1243, 0.2137], ["N", 0.5515, 0.3018, 0.2812], ["O", 0.8835, 0.2853, 0.6267], ["O", 0.6456, 0.9362, 0.4651], ["O", 0.4069, 0.1193, 0.7938], ["O", 0.4688, 0.2949, 0.9411], ["O", 0.9542, 0.6954, 0.9362], ["O", 0.2386, 0.4429, 0.9413], ["Ti", 0.9554, 0.2539, 0.1122], ["O", 0.8599, 0.4341, 0.3666], ["O", 0.0149, 0.7984, 0.1799], ["O", 0.1818, 0.8481, 0.3298], ["O", 0.8505, 0.8187, 0.4882], ["O", 0.0656, 0.1622, 0.5308], ["Hf", 0.7438, 0.0294, 0.0278], ["O", 0.7468, 0.6459, 0.0019], ["N", 0.7272, 0.1752, 0.8667], ["O", 0.5485, 0.9119, 0.677], ["O", 0.4482, 0.5567, 0.3672], ["O", 0.2324, 0.4705, 0.6139], ["N", 0.6799, 0.1784, 0.1326], ["O", 0.8427, 0.0312, 0.6022], ["O", 0.9079, 0.2205, 0.2781], ["Ti", 0.6636, 0.5548, 0.8905], ["Ti", 0.2256, 0.6338, 0.6489], ["Ti", 0.3723, 0.1133, 0.96], ["O", 0.6883, 0.7006, 0.7859], ["O", 0.036, 0.3901, 0.76], ["N", 0.9884, 0.9878, 0.3792], ["O", 0.3366, 0.9527, 0.9837], ["Ti", 0.9678, 0.8303, 0.3437], ["O", 0.5036, 0.672, 0.5974], ["Hf", 0.5045, 0.4736, 0.2162], ["O", 0.9654, 0.4932, 0.5564], ["O", 0.0187, 0.677, 0.4248], ["N", 0.0782, 0.9128, 0.8677], ["O", 0.6753, 0.5052, 0.2463], ["O", 0.5849, 0.4663, 0.0286], ["Ti", 0.0082, 0.5143, 0.3642], ["Hf", 0.7434, 0.33, 0.2592], ["N", 0.7497, 0.6054, 0.553], ["Ti", 0.1842, 0.8348, 0.1569], ["Ti", 0.4775, 0.8885, 0.0504], ["Hf", 0.1272, 0.7388, 0.8744], ["N", 0.1211, 0.4033, 0.4104], ["O", 0.3802, 0.5407, 0.0869], ["Ti", 0.593, 0.6016, 0.4888], ["Ti", 0.0749, 0.0523, 0.9666], ["O", 0.3713, 0.8998, 0.448], ["Hf", 0.1835, 0.9959, 0.4446], ["O", 0.8121, 0.857, 0.0296], ["O", 0.7352, 0.2459, 0.4406], ["Ti", 0.1539, 0.3183, 0.8722], ["Ti", 0.4863, 0.004, 0.5195], ["O", 0.1222, 0.9142, 0.597], ["N", 0.5002, 0.5494, 0.8272], ["O", 0.3875, 0.3186, 0.5045], ["Ti", 0.4197, 0.4606, 0.9434], ["Hf", 0.0027, 0.9765, 0.706], ["O", 0.004, 0.5507, 0.1887], ["O", 0.8112, 0.7713, 0.2644], ["Hf", 0.2893, 0.4741, 0.4331], ["O", 0.6043, 0.4251, 0.5119], ["N", 0.207, 0.1725, 0.9591], ["O", 0.1471, 0.9827, 0.1104], ["Hf", 0.6531, 0.2955, 0.983], ["Hf", 0.9242, 0.6723, 0.5832], ["Ti", 0.5507, 0.2639, 0.4584], ["Hf", 0.8865, 0.6857, 0.1165], ["Hf", 0.0866, 0.3398, 0.5962], ["Hf", 0.791, 0.4176, 0.5312], ["O", 0.0001, 0.3169, 0.953], ["O", 0.5077, 0.1046, 0.3834], ["N", 0.5404, 0.1533, 0.6081], ["O", 0.2741, 0.6608, 0.4938], ["Hf", 0.739, 0.8861, 0.6217], ["O", 0.3643, 0.8137, 0.1812], ["N", 0.5511, 0.0334, 0.972], ["Ti", 0.8056, 0.7806, 0.8814], ["N", 0.6074, 0.9475, 0.1927], ["N", 0.2953, 0.7123, 0.7764], ["O", 0.2341, 0.6045, 0.2806], ["O", 0.1168, 0.3256, 0.1502], ["Hf", 0.1962, 0.5151, 0.1346], ["O", 0.5173, 0.7808, 0.9433], ["O", 0.1809, 0.6921, 0.045], ["O", 0.56, 0.7388, 0.3598], ["O", 0.8173, 0.3545, 0.089], ["Ti", 0.3661, 0.2006, 0.6423], ["O", 0.2179, 0.1376, 0.3247], ["O", 0.8915, 0.8106, 0.7165], ["Ti", 0.6709, 0.8523, 0.3195], ["O", 0.2236, 0.264, 0.7155], ["O", 0.3173, 0.076, 0.5601], ["O", 0.0026, 0.1313, 0.7995], ["O", 0.7365, 0.9382, 0.8177], ["O", 0.0724, 0.6606, 0.7079], ["N", 0.9264, 0.1022, 0.0455]]}, "run_times": ["r²SCAN and HSE06 on the channel's crystal in our DFT code (4 atoms): 11 s on 16 vCPUs (Intel Xeon).", "melt, quench and vibrations of the glass with PET-MAD, 6 runs (107 atoms): 1,925 to 3,617 s each on 4 vCPUs (AMD EPYC).", "r²SCAN relaxation of the glass in our DFT code, 6 runs (107 atoms): 217 to 420 s each on 16 vCPUs (AMD EPYC).", "levels of the glass in our DFT code, once with HSE06 and twice with dielectric-dependent PBE0, 6 runs (107 atoms): 442 to 1,060 s each on 16 vCPUs (AMD EPYC, Intel Xeon).", "melt and quench of the insulator on the channel with PET-MAD, 10 runs (289 atoms): 718 to 3,308 s each on 16 vCPUs (AMD EPYC, Intel Xeon).", "r²SCAN relaxation of the stack in our DFT code, 10 runs (379 atoms): 534 to 1,065 s each on 16 vCPUs (AMD EPYC, Intel Xeon)."]}